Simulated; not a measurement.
{"formula": "Y2O3", "space_group": "C2/m", "property": "point defect", "of": {"defect": "S on O's site", "site": ["O", "2a", 0, 0, 0]}, "method": {"name": "HSE06 supercell at one k-point, with the atoms held where r²SCAN left them after a search in PBEsol, and corrected for its size", "program": "VASP 6.6.1, with our DFT code for the band gap and the permittivities, and pydefect 0.10.1 for the correction", "known_error": "This sort of defect wasn't checked systematically, but donors' levels deeper than 0.1 eV were 0.3 eV from measured ones on average, and anion vacancies' 0.5 eV."}, "notes": ["No charge more positive than +4 was calculated, though it may reach one, so a level may be missing. An electron that might trap itself beside it wasn't sought. Only the nearest neighbours are listed, so longer bonds may be left out.", "The remaining notes are on the crystal's structure and ground state.", "A real form can lie above another if it is made at high pressure or temperature. DFT can also misrank two forms, as r²SCAN puts rutile above anatase, and hcp Co above bcc.", "The gap in r²SCAN is typically 20 to 30% too narrow, by our tests."], "caution": "Some of these results are doubtful; see the notes after them.", "values": {"host_band_gap_eV": 5.61, "stable_charges": [4, 0, -1, -2], "further_charges_may_be_stable": true, "transition_levels": [{"charges": "+4/0", "above_valence_band_eV": 1.03, "below_conduction_band_eV": 4.57}, {"charges": "0/-1", "above_valence_band_eV": 5.39, "below_conduction_band_eV": 0.22}, {"charges": "-1/-2", "above_valence_band_eV": 5.46, "below_conduction_band_eV": 0.14}]}, "structure": {"cell": {"a": 13.947, "b": 3.489, "c": 8.613, "beta": 100.2}, "sites": [["Y", "4i", 0.1353, 0, 0.4875], ["Y", "4i", 0.1906, 0, 0.137], ["Y", "4i", 0.4671, 0, 0.1866], ["O", "2a", 0, 0, 0], ["O", "4i", 0.0291, 0, 0.6569], ["O", "4i", 0.2934, 0, 0.3767], ["O", "4i", 0.3254, 0, 0.0302], ["O", "4i", 0.3724, 0, 0.7177]], "relaxed_in": "r²SCAN", "starting_structure": "a calculated one from the Materials Project"}, "ground_state": {"method": "r²SCAN", "program": "our DFT code", "energy_above_hull_meV_per_atom": 34, "magnetic_order": "none"}, "notes_on_the_results": {"notes": ["Charges from +4 to −2 were calculated, in a supercell of 75 atoms whose images lie 10.2 Å apart. There, at one mean-value k-point, away from Γ, VASP relaxed 28 defect structures with PBEsol, and then, with r²SCAN, the best at each charge that the defect held. A relaxation stops, often at its first step in the second functional, once it is predicted to gain under 4 meV more in the first or 8 meV in the second, and that gain is counted. One that runs out of steps may have up to 50 meV left. The size correction (after Kumagai and Oba) uses a static permittivity of 17 to 26 by axis. Of three sites it is on the one that is lowest at a charge of 0, by 1.17 and 1.97 eV in PBEsol. Its other charges were started only there, and on another site its levels may differ. Of the five sites that O has, only three were calculated.", "VASP then ran HSE06 on eight of the defect's structures and on the perfect cell, with the atoms held. Those are the states that were stable in r²SCAN or might become so, and the hybrid hasn't tested any other charge. The valence-band top is the perfect cell's highest level, moved by r²SCAN's step from its k-point to the true top, and the gap of 5.6 eV is HSE06's by our DFT code.", "As the Fermi level rises through the gap, the defect's charge goes from +4 to 0, then −1, then −2. (+4/0) lies 1.03 eV above the valence-band top and 4.57 eV below the conduction-band bottom. It takes more than one electron at once (negative U), and there the charge +3 lies 0.96 eV higher, +2 lies 0.20 eV higher and +1 lies 0.47 eV higher. (0/−1) lies 5.39 eV above the valence-band top and 0.22 eV below the conduction-band bottom. (−1/−2) lies 5.46 eV above the valence-band top and 0.14 eV below the conduction-band bottom.", "Counting from the valence-band top, the study from r²SCAN's energies, in the same gap, has (+4/0) at 0.95 eV; (0/−1) at 5.35 eV; (−1/−2) at 5.44 eV.", "At a charge of 0, it has 6 Y at 2.68 to 2.73 Å and 8 O at 3.05 to 3.27 Å, where O had 6 Y at 2.47 to 2.71 Å and 8 O at 3.04 to 3.25 Å. At a charge of −1, with one unpaired electron and 64% of the atoms' spin on five Y, it has 6 Y at 2.67 to 2.74 Å and 6 O at 3.04 to 3.12 Å, where O had 6 Y at 2.47 to 2.71 Å and 6 O at 3.05 Å. At a charge of −2, it has 6 Y at 2.67 to 2.75 Å and 8 O at 3.04 to 3.25 Å, where O had 6 Y at 2.47 to 2.71 Å and 8 O at 3.04 to 3.25 Å. At a charge of +4, it has 2 O at 1.60 Å and 2 Y at 2.55 to 2.66 Å, where O had 6 Y at 2.47 to 2.71 Å (of which 4 Y are now 2.96 to 4.40 Å away), and lies 1.7 Å off the site, and one Y atom has moved 1.0 Å away from the defect's site.", "That near the conduction-band bottom, and at so high a charge, (−1/−2) may not lie in the gap at all, given the error of the correction for the cell's size.", "The charge −1 is stable by only 0.04 eV, which is within this method's error, so it may not be stable at all. HSE06 often makes so wide a gap too narrow, by a few tenths of an eV or, in the widest, by over 2 eV, so levels may lie further from one edge or both than is given, and one just inside the true gap may be missed.", "The remaining notes are on the crystal's structure and ground state.", "The crystal lies 34 meV per atom above another structure of this formula, a measured one (COD 1513300) in space group Ia-3."]}, "run_times": {"this_property": ["Our DFT code, r²SCAN single point (15 atoms, 60 k-points): 8 s on 4 vCPUs (AMD EPYC).", "Our DFT code, HSE06 single point with band energies (15 atoms, 36 k-points, bands at 3 k-points): 51 s on 16 vCPUs (AMD EPYC).", "Our DFT code, r²SCAN single point with band energies (15 atoms, 108 k-points, bands at 4 k-points): 9 s on 4 vCPUs (AMD EPYC).", "Our DFT code, r²SCAN DFPT Γ-point phonons, permittivity and Born charges with their ground state (15 atoms, 60 k-points, further k-points of its own for the field's response): 31 s on 16 vCPUs (Intel Xeon).", "pydefect, finite-size charge corrections, 43 runs: 2 to 8 s each on 4 vCPUs, summing to 1.9 min.", "Its runs, timed or not, include those on the perfect crystal, and the semilocal search for the defect's structures."]}}